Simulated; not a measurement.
{"formula": "MgHgSe2", "space_group": "Pmn2_1", "property": "electric field gradients and quadrupole couplings", "method": {"name": "r²SCAN+rVV10", "program": "dft", "known_error": "These runs use's own PAW data, which differ from the ground state's."}, "notes": ["The gradients are for atoms at rest. Vzz is the tensor's principal value of largest size. A coupling is the size of eQVzz/h, for the isotope's tabulated quadrupole moment Q (Stone, IAEA, INDC(NDS)-0833, 2021). A site's number counts its element's sites in the structure's order.", "Spin–orbit coupling is left out, which can move the gradients at and beside Hg. In our tests it moved some heavy elements' by next to nothing, and Bi's in Bi₂Se₃ by over half.", "We haven't compared a gradient at Hg with measurement, so the known error doesn't cover it.", "The remaining notes are on the crystal's structure and ground state.", "Without spin–orbit coupling, a narrow gap in r²SCAN+rVV10 of a compound of Sb, Te, Hg or Tl can be too wide as well as too narrow."], "caution": "Some of these results are doubtful; see the notes after them.", "values": {"sites": {"Mg": {"Vzz_1e21_V_per_m2": -0.17, "asymmetry": 0.98, "isotope": "25Mg", "quadrupole_coupling_size_MHz": 0.82, "highest_NQR_line_MHz": 0.218}, "Hg": {"Vzz_1e21_V_per_m2": -1.21, "asymmetry": 0.73, "Vzz_axis": "at 61° to its shortest bond (to Se)", "isotope": "201Hg", "quadrupole_coupling_size_MHz": 11.3, "highest_NQR_line_MHz": 6.14}, "Se1": {"Vzz_1e21_V_per_m2": -12.3, "asymmetry": 0.11}, "Se2": {"Vzz_1e21_V_per_m2": 12.8, "asymmetry": 0.11}}}, "structure": {"cell": {"a": 4.28, "b": 8.49, "c": 6.04}, "sites": [["Mg", "2a", 0, 0.1226, 0], ["Hg", "2a", 0, 0.6329, 0.0058], ["Se", "2a", 0, 0.3696, 0.2439], ["Se", "2a", 0, 0.8865, 0.266]], "relaxed_in": "r²SCAN+rVV10", "starting_structure": "a calculated one from the Alexandria database"}, "ground_state": {"method": "r²SCAN+rVV10", "program": "dft", "energy_above_hull_meV_per_atom": 35, "magnetic_order": "none"}, "notes_on_the_results": {"notes": ["Where the asymmetry is near 1, Vzz's sign and axis say little."]}, "run_times": {"this_property": ["r²SCAN+rVV10 single point with electric field gradients (8 atoms, 180 k-points): 32 s on 4 vCPUs (Intel Xeon)."]}}